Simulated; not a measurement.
{"formula": "BiP2O7", "space_group": "P2_1", "property": "plasma frequency and Fermi velocity", "method": {"name": "r²SCAN", "program": "The DFT code and BoltzTraP2 26.3.1", "known_error": "In our tests on 28 metals, its plasma frequencies missed the measured ones by 13% in the median and were mostly too high, most of all in the magnets Fe and FeSn, at 1.7 and 2.6 times the measured."}, "notes": ["BoltzTraP2 interpolated the bands from 4112 irreducible k-points. The sums over the Fermi surface are at 300 K, without spin–orbit coupling. The plasma frequency is Drude's, unscreened. All electrons are taken to have one mean free path λ, which isn't calculated. Correlations that make electrons heavier are left out."], "caution": "Some of these results are doubtful; see the notes after them.", "values": {"plasma_frequency_eV": 1.48, "rms_fermi_velocity_1e5_m_per_s": 2.12, "resistivity_times_mean_free_path_1e-16_ohm_m2": 51.9, "lowest_plasma_frequency_eV": 0.41, "highest_plasma_frequency_eV": 2.11, "resistivity_times_mean_free_path_along_best_axis_1e-16_ohm_m2": 26.8, "resistivity_times_mean_free_path_along_worst_axis_1e-16_ohm_m2": 477}, "structure": {"cell": {"a": 5.112, "b": 8.582, "c": 7.368, "beta": 110.18}, "sites": [["Bi", "2a", 0.2161, 0, 0.2247], ["P", "2a", 0.2009, 0.7313, 0.5975], ["P", "2a", 0.4073, 0.3168, 0.0176], ["O", "2a", 0.0592, 0.2002, 0.3507], ["O", "2a", 0.1102, 0.8286, 0.4145], ["O", "2a", 0.2171, 0.4583, 0.9731], ["O", "2a", 0.2582, 0.1609, 0.9982], ["O", "2a", 0.3572, 0.5833, 0.5855], ["O", "2a", 0.3995, 0.8102, 0.1007], ["O", "2a", 0.4058, 0.842, 0.76]], "relaxed_in": "r²SCAN", "starting_structure": "a calculated one from the Alexandria database"}, "ground_state": {"method": "r²SCAN", "program": "dft", "energy_above_hull_meV_per_atom": 109, "magnetic_order": "none"}, "notes_on_the_results": {"notes": ["The plasma frequency is 2.11 eV along b, 1.40 at 6° from [10−1] and 0.41 at 16° from [101], with a root mean square of 1.48. On their own k-mesh, these sums have 0.28 states per eV and atom at the Fermi level.", "The resistivity times λ is 26.8 × 10⁻¹⁶ Ω m² along b, 54.2 at 6° from [10−1] and 477 at 16° from [101], with a harmonic mean of 51.9.", "In this method it has few carriers, whose number rests on a slight overlap of the bands, so these figures are only rough.", "The remaining notes are on the crystal's structure and ground state.", "By the formula's charges, its Bi has a partly filled s shell, so in the real crystal those ions may split into two valences and open a gap. In our tests BaBiO₃, SrBiO₃ and BiO₂ were metals with one Bi site, but had gaps in lower forms with two."]}, "run_times": {"this_property": ["r²SCAN single point with band energies, 12 runs (20 atoms, 144 k-points): from 32 s (bands at 213 k-points) to 2.4 min (bands at 1,370 k-points) on 16 vCPUs, summing to 15 min.", "BoltzTraP2, band interpolation and Boltzmann transport, 4 runs (20 atoms, 2 bands): from 2 s (90 irreducible k-points) to 11 s (1,474 irreducible k-points) on 4 vCPUs (Intel Xeon), summing to 19 s.", "BoltzTraP2, band interpolation and Boltzmann transport (20 atoms, 2 bands, 4,112 irreducible k-points): 38 s on 32 vCPUs (Intel Xeon).", "Together these used 4.4 vCPU-hours."]}}